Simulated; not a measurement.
{"formula": "CaAgTl", "space_group": "P-6m2", "property": "optical response and colour of a metal", "method": {"name": "r²SCAN", "program": "dft", "known_error": "In our tests on 21 metals, its reflectance near 633 nm missed the measured one by 4 percentage points in the median, but by 19 to 28 in copper, TiN and AuAl₂, and in an earlier test by 38 in VN."}, "notes": ["The spectrum is that of independent particles, without local fields or spin–orbit coupling. The free electrons' damping isn't calculated, but taken as 0.1 eV. The transitions between bands are smeared by 0.1 eV, and their lifetimes, which would smooth peaks and dips, are left out.", "A reflectance is a flat surface's at normal incidence, and the colour is that of its mirror reflection in daylight. They and ε are means over polarisations. The film is free-standing and has that mean ε, and the sunlight is AM1.5G. The sphere is far smaller than the wavelength, and a value for a range is a mean over photon energy. The dip is the lowest clear local minimum from 390 to 750 nm, and its place is only rough.", "r²SCAN puts the filled d bands of Ag too high, so any transitions from them begin too low, in a true metal by some tenths of an eV.", "The lowest plasmon is taken as the first energy at which ε₁ rises through zero with an ε₂ under 2, or under 5 if that zero is sharp. The strongest peak of energy loss can lie far higher."], "values": {"unscreened_plasma_energy_of_free_electrons_eV": 5.23, "least_unscreened_plasma_energy_over_polarisations_eV": 4.76, "polarisation_of_plasmon_and_onset": "along c", "lowest_plasmon_eV": 1.9, "interband_onset_eV": null, "width_of_clear_window_above_plasmon_eV": 0.0, "reflectance_percent": {"450 nm": 67, "550 nm": 63, "633 nm": 53, "650 nm": 55}, "permittivity_at_633_nm": {"ε1": -11, "ε2": 15}, "dip_in_reflectance": {"wavelength_nm": 640, "reflectance_percent": 53}, "interband_ε2": {"0.5 eV": 28, "0.75 eV": 12, "1 eV": 19, "1.25 eV": 13, "1.5 eV": 28, "2 eV": 14, "3 eV": 4.2, "5 eV": 4.5}, "plasmonic_quality_−ε1/ε2_at_633_nm": 0.77, "colour_CIELAB": {"L*": 83, "a*": -5, "b*": -3, "C*": 6}, "sunlight_absorbed_by_an_opaque_piece_percent": 34, "daylight_through_a_10_nm_film_percent": 33, "width_of_hyperbolic_range_eV": 0.06, "absorption_of_a_small_sphere_in_water_um2_per_um3": {"400 to 700 nm": 29, "700 to 1350 nm": 6.2}, "mean_interband_ε2_from_800_to_2500_nm": 17}, "structure": {"cell": {"a": 4.916, "c": 3.593}, "sites": [["Ca", "1a", 0, 0, 0], ["Ag", "1d", "1/3", "2/3", 0.5], ["Tl", "1f", "2/3", "1/3", 0.5]], "relaxed_in": "r²SCAN", "starting_structure": "a calculated one from the Alexandria database"}, "ground_state": {"method": "r²SCAN", "program": "dft", "energy_above_hull_meV_per_atom": 3, "magnetic_order": "none"}, "notes_on_the_results": {"notes": ["The free electrons' plasma energy is 5.23 eV (4.8 across c and 6.1 along c). The plasmon is given for light polarised along c, where the crystal conducts best. With the transitions between bands, the lowest plasmon lies at 1.90 eV, where that polarisation's ε₁ rises through zero and ε₂, with the free electrons' part, is 2.0. By axis, the lowest plasmons are: none under 8 eV (a zero at 0.89 eV is too damped) across c and 1.90 eV along c.", "Up to 8 eV, the mean ε₂ of the transitions between bands has local peaks of 19 at 1.0 eV, 38 at 1.6 eV and 8.6 at 3.8 eV. For light polarised along c, the ε₂ of the transitions between bands is already over 1 at 0.3 eV, the lowest energy that is looked at, so no onset is given. It is over 1 at the plasmon, so no clear window, in which it would stay under 1, opens there.", "At 633 nm, by axis, ε is −18 + 21i across c and 1.9 + 2.4i along c. Depending on the polarisation, it reflects 74% across c and 13% along c, a contrast of 61 points.", "Between 0.5 and 5 eV, a small sphere of it in water absorbs with its most prominent peak at 1.79 eV, where its cross-section for each volume is 36 μm² per μm³ and ε is −3.5 + 1.9i for the polarisation that absorbs most. By 5 eV that cross-section has risen further, to 97. The sphere's plasmon needs ε₁ near −3.5 and a small ε₂.", "From 2.04 eV to 2.10 eV the crystal is hyperbolic: ε₁ is negative for one polarisation and positive for another, and in both larger in size than ε₂. The loss matters least at 2.06 eV, where ε is −18 + 17i across c and 4.9 + 4.6i along c. Its lower end is set by the negative ε₁, and just beyond it ε is −18 + 18i across c. Its upper end is set by the positive ε₁, and just beyond it ε is 5.9 + 6.0i along c."]}, "run_times": {"this_property": ["r²SCAN single point with independent-particle optics (3 atoms, 972 k-points, 49 bands, k·p interpolation between the k-points): 38 s on 4 vCPUs (Intel Xeon)."]}}